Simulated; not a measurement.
{"formula": "Cu6TaVS8", "space_group": "P-4m2", "property": "dielectric response", "method": {"name": "r²SCAN perturbation theory, at 0 K", "program": "dft", "known_error": "In our tests against measurements, in r²SCAN, electronic permittivities over 5, in transition metals' compounds, were typically 16% too high (12 crystals), and static ones under 20 in those compounds were 13% off (10, mostly measured at room temperature)."}, "notes": ["In our tests on crystals that have gaps under 1.5 eV and no Pb or Bi, the electronic permittivity was up to 40% off.", "Our six compounds of Cu had electronic permittivities 15 to 38% too high.", "The indices and the reflectance, at normal incidence, hold well below the gap and above the vibrations, and the polarisability is by Clausius and Mossotti's relation. A single permittivity is a mean over directions, and the single index and the reflectance follow from the mean electronic permittivity. The principal indices are listed lowest first, and the birefringence is their spread.", "Tensors have x along a and y in the plane of a and b, and a Born tensor is that of the atom at its site's listed position, with a row for each direction of the field. An element's sites are numbered in the structure's order.", "The listed frequencies are harmonic, at Γ and transverse, with each degenerate set given once. Stability away from Γ wasn't calculated.", "The static permittivity is for a cell that keeps its shape, so it leaves out any part from a piezoelectric strain.", "The values leave out spin–orbit coupling.", "The remaining notes are on the crystal's structure and ground state.", "r²SCAN puts Cu's and Ag's filled d levels too high, so such a compound's gap is typically 0.6 to 1.1 eV too narrow, and can close."], "caution": "Some of these results are doubtful; see the notes after them.", "structure": {"cell": {"a": 7.685, "c": 5.438}, "sites": [["Cu", "1a", 0, 0, 0], ["Cu", "1b", 0.5, 0.5, 0], ["Cu", "4i", 0.2461, 0.2461, 0.5], ["Ta", "1c", 0.5, 0.5, 0.5], ["V", "1d", 0, 0, 0.5], ["S", "4j", 0.2336, 0, 0.2647], ["S", "4k", 0.2546, 0.5, 0.2562]], "relaxed_in": "r²SCAN", "starting_structure": "a calculated one from the Materials Project"}, "values": {"static_permittivity": 6.62, "electronic_permittivity": 6.29, "ionic_permittivity": 0.33, "refractive_index": 2.51, "principal_refractive_indices": [2.507, 2.507, 2.511], "birefringence": 0.004, "reflectance_below_the_gap": 0.185, "electronic_polarisability_Å3_per_formula_unit": 48.9, "static_permittivity_tensor": [[6.6, 0, 0], [0, 6.6, 0], [0, 0, 6.64]], "electronic_permittivity_tensor": [[6.28, 0, 0], [0, 6.28, 0], [0, 0, 6.31]], "born_charges_e": [{"site": "Cu1", "mean": 0.19, "tensor": [[0.33, 0, 0], [0, 0.33, 0], [0, 0, -0.1]]}, {"site": "Cu2", "mean": 0.25, "tensor": [[0.41, 0, 0], [0, 0.41, 0], [0, 0, -0.07]]}, {"site": "Cu3", "mean": 0.22, "tensor": [[0.15, -0.22, 0.08], [-0.22, 0.15, -0.08], [0.07, -0.07, 0.37]]}, {"site": "Ta", "mean": 2.33, "tensor": [[2.34, 0, 0], [0, 2.34, 0], [0, 0, 2.3]]}, {"site": "V", "mean": 1.46, "tensor": [[1.45, 0, 0], [0, 1.45, 0], [0, 0, 1.49]]}, {"site": "S1", "mean": -0.53, "tensor": [[-1.09, 0, 0.79], [0, 0.04, 0], [0.84, 0, -0.53]]}, {"site": "S2", "mean": -0.75, "tensor": [[-1.22, 0, -0.67], [0, -0.29, 0], [-0.64, 0, -0.75]]}], "infrared_active_frequencies_cm-1": [72, 81, 91, 99, 118, 123, 155, 167, 189, 206, 208, 231, 249, 251, 269, 295, 301, 415, 415, 452, 455], "permittivity_that_each_adds": [0.01, 0.0, 0.0, 0.01, 0.0, 0.0, 0.0, 0.0, 0.0, 0.01, 0.02, 0.0, 0.01, 0.01, 0.0, 0.01, 0.01, 0.05, 0.1, 0.04, 0.06], "other_optical_frequencies_cm-1": [46, 89, 153, 178, 215, 256, 262, 268, 301, 304, 396, 420], "highest_polar_longitudinal_frequency_cm-1": 459}, "ground_state": {"method": "r²SCAN", "program": "dft", "energy_above_hull_meV_per_atom": 0, "magnetic_order": "none"}, "notes_on_the_results": {"notes": ["The k-mesh may be coarse for the vibrations. It wasn't refined further, since a small error in their forces would change the static permittivity by under 4%.", "The least direct gap is only 1.48 eV in r²SCAN, whose gaps are usually too narrow, so the electronic permittivity and the figures that grow with it may be too large. In our tests r²SCAN's ε∞ was 7% above measurement in GaAs, but 29% in Cu₂O, whose band edge has d states.", "Of the 0.33 that the ions add to the mean permittivity, 0.10 comes from the vibration at 415 cm⁻¹ (kinetic energy 81% S and 17% Ta), 0.06 from that at 455 cm⁻¹ (52% V and 47% S) and 0.05 from that at 415 cm⁻¹ (80% S and 17% Ta). The polar vibrations' mean frequency, weighted by what each adds and taken over inverse squares, is 295 cm⁻¹. That leaves out those under 99 cm⁻¹, which together add only 0.01.", "The lowest optical vibration's kinetic energy is 75% Cu and 25% S, and the highest one's 52% V and 47% S."]}, "run_times": {"this_property": ["r²SCAN DFPT Γ-point phonons, permittivity and Born charges with their ground state (16 atoms, 72 k-points, further k-points of its own for the field's response): 2.2 min on 16 vCPUs (Intel Xeon)."]}}